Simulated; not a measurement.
{"formula": "Y3Cu3Sb4", "space_group": "I-43d", "property": "point defect", "of": {"defect": "Sn on Sb's site"}, "method": {"name": "r²SCAN supercell at one k-point, searched from several starting structures in PBEsol, corrected for its size, and set against HSE06's band edges", "program": "VASP 6.6.1, with our DFT code for the band edges and the permittivity, and pydefect 0.10.1 for the correction", "known_error": "Twenty-four acceptors' levels were 0.26 eV from measured ones on average, and mostly too deep; formation energies were 0.5 eV off for Schottky and Frenkel pairs, nearly all in halides, and a like calculation of neutral oxygen vacancies was 0.8 eV off."}, "notes": ["Charges from +1 to −1 were calculated, in a supercell of 60 atoms whose images lie 9.6 Å apart. There, at one mean-value k-point, away from Γ, VASP relaxed eight defect structures with PBEsol, and then, with r²SCAN, the best at each charge that the defect held. A relaxation stops, often at its first step in the second functional, once it is predicted to gain under 4 meV more in the first or 8 meV in the second, and that gain is counted. One that runs out of steps may have up to 50 meV left. The size correction (after Kumagai and Oba) uses a static permittivity of 28, from our DFT code's perturbation theory with r²SCAN. That functional gives this crystal a direct gap of only 0.48 eV, so the permittivity is a rough one, from a coarse k-mesh that avoids the points of high symmetry.", "Only the nearest neighbours are listed, so longer bonds may be left out."], "caution": "The crystal's structure or ground state is in some doubt; see the notes after the results.", "structure": {"cell": {"a": 9.569}, "sites": [["Y", "12a", 0.375, 0, 0.25], ["Cu", "12b", 0.875, 0, 0.25], ["Sb", "16c", 0.0782, 0.0782, 0.0782]], "relaxed_in": "r²SCAN", "starting_structure": "a calculated one from the Materials Project"}, "values": {"host_band_gap_eV": 0.63, "stable_charges": [0, -1], "transition_levels": [{"charges": "0/-1", "above_valence_band_eV": 0.01, "below_conduction_band_eV": 0.61, "kind": "shallow acceptor"}], "formation_energy_with_fermi_level_at_valence_band_top_eV": {"0": 1.19, "-1": 1.2}, "formation_energy_with_fermi_level_in_mid_gap_eV": 0.89, "growth_for_these_energies": {"favours_the_defect": "most", "chemical_potentials_from_elements_at_0_K_eV": {"Sn": -0.04, "Sb": 0.0}, "in_equilibrium_with": ["the phases into which the crystal would decompose, in its place", "elemental Cu", "solid YSb from the Materials Project", "solid YCuSb₂ from the Materials Project", "solid SnSb (structure by analogy)"]}}, "ground_state": {"method": "r²SCAN", "program": "our DFT code", "energy_above_hull_meV_per_atom": 8, "magnetic_order": "none"}, "notes_on_the_results": {"notes": ["Aligned by the mean electrostatic potential, HSE06's valence-band top lies 0.18 eV below r²SCAN's, and its conduction-band bottom 0.02 eV above r²SCAN's, whose gap is 0.44 eV with the supercell's settings. These values leave out spin–orbit coupling, which narrows the ground state's gap by 0.09 eV. Unless it is said below, a deep level stays put while those edges move, so its depth changes by that edge's shift.", "The level (0/−1) is shallow: no deeper state of its hole was found by a search that began in PBEsol, and a hydrogen-like model with a calculated band mass of 0.74 free-electron masses binds it by roughly 0.013 eV.", "At a charge of −1, it has 3 Cu at 2.67 Å and 6 Y at 3.24 to 3.30 Å, where Sb had 3 Cu at 2.65 Å and 6 Y at 3.26 to 3.37 Å.", "These energies put the crystal 8 meV per atom above its competing phases of other formulas, which is within the functional's error, so it is taken as level with them, which narrows the chemical potentials' range or fixes them.", "The remaining notes are on the crystal's structure and ground state.", "In r²SCAN, a gap as narrow as this crystal's is often half the real one, or less."]}, "run_times": {"this_property": ["Our DFT code, r²SCAN single point (20 atoms, 3×3×3 k-mesh): 8 s on 4 vCPUs (Intel Xeon 6975P-C).", "Our DFT code, HSE06 single point with band energies (20 atoms, 32 k-points, bands at 1 k-point): 2.5 min on 16 vCPUs (AMD EPYC).", "Our DFT code, r²SCAN single point with band energies (20 atoms, 4×4×4 k-mesh, bands at 4 k-points): 22 s on 4 vCPUs (AMD EPYC).", "Our DFT code, r²SCAN DFPT permittivity and Born charges with their ground state (20 atoms, 3×3×3 k-mesh): 4.9 min on 16 vCPUs (AMD EPYC).", "Our DFT code, r²SCAN DFPT Γ-point phonons with their ground state (20 atoms, 3×3×3 k-mesh): 21 min on 16 vCPUs (AMD EPYC).", "pydefect, finite-size charge corrections, 7 runs: 2 to 3 s each on 4 vCPUs (Intel Xeon), summing to 15 s.", "Its runs, timed or not, include those on the perfect crystal, and any on an element, but not those behind its hull of competing phases."]}}